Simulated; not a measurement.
{"formula": "BaSrTi2O6", "space_group": "P4/mmm", "property": "refractive index and optical absorption", "method": {"name": "r²SCAN by independent particles, moved to HSE06's gap, without excitons, local fields, phonons or spin–orbit coupling", "program": "dft", "known_error": "In our tests on 54 crystals with direct gaps over 1.2 eV, it missed the refractive index measured below the gap by 3% on average, while Abbe numbers were about a quarter too high, and absorption near the edge was often only half the measured."}, "notes": ["The onsets share the error of HSE06's gap. In our tests on 25 oxides of early transition metals to which it gave 2 to 4 eV, HSE06 missed the measured gap, mostly an edge of absorption, by 0.4 eV on average, and was usually too wide.", "The remaining notes are on the crystal's structure and ground state.", "The gap in r²SCAN is typically 20 to 30% too narrow, by our tests."], "values": {"refractive_index_at_long_wavelengths": 2.27, "electronic_permittivity": 5.13, "refractive_index_at_589_nm": 2.36, "birefringence_at_long_wavelengths": 0.002, "birefringence_at_589_nm": 0.003, "abbe_number": 17, "onset_of_direct_absorption_at_1_per_μm_eV": 3.56, "onset_above_band_gap_eV": 0.28, "onset_of_direct_absorption_at_10_per_μm_eV": 3.94, "direct_absorption_at_589_nm_per_μm": 0, "efficiency_of_an_ideal_solar_cell_0.5_μm_thick_by_direct_absorption_percent": 1.0}, "measured": ["Measured on Ba0.5Sr0.5TiO3 (alloy, Pm-3m): electronic permittivity 5.43 (298 K, square of refractive index, film deposited at 25% OMR, refractive index squared).", "Measured on Ba0.5Sr0.5TiO3 (alloy, Pm-3m): electronic permittivity 5.48 (298 K, square of refractive index, film deposited at 50% OMR, refractive index squared).", "Measured on Ba0.5Sr0.5TiO3 (alloy, Pm-3m): electronic permittivity 5.72 (298 K, square of refractive index, film deposited at 40% OMR, refractive index squared).", "Measured on Ba0.5Sr0.5TiO3 (alloy, Pm-3m): refractive index 2.37 (film, at 600 nm, 298 K).", "Measured on Ba0.5Sr0.5TiO3 (alloy, Pm-3m): refractive index 2.45 (film, at 470 nm, 298 K)."], "structure": {"cell": {"a": 3.951, "c": 7.899}, "sites": [["Ba", "1a", 0, 0, 0], ["Sr", "1b", 0, 0, 0.5], ["Ti", "2h", 0.5, 0.5, 0.2551], ["O", "1c", 0.5, 0.5, 0], ["O", "1d", 0.5, 0.5, 0.5], ["O", "4i", 0, 0.5, 0.2583]], "relaxed_in": "r²SCAN", "starting_structure": "a calculated one from the Alexandria database"}, "ground_state": {"method": "r²SCAN", "program": "dft", "energy_above_hull_meV_per_atom": 5, "magnetic_order": "none"}, "notes_on_the_results": {"notes": ["Every transition is moved up by 1.09 eV, which makes the least direct gap 3.50 eV, as in HSE06. The band gap in HSE06 is 3.27 eV, and without phonons nothing is absorbed between the two.", "The transition across r²SCAN's least direct gap, at X, is forbidden or nearly so: its Kane energy 2|p|²/m is under 0.01 eV. The first transition at that point whose mean Kane energy is 1 eV or more lies 0.66 eV higher.", "The polarisations' onsets lie close together: their spread, from where one reaches 1 per μm to where all do, is 0.01 eV.", "Up to 11 eV, the mean ε₂, smoothed, has peaks of 8.5 at 5.7 eV and 4.2 at 8.9 eV."]}, "run_times": {"this_property": ["HSE06 single point (10 atoms, 64 k-points): 9 s on 16 vCPUs (AMD EPYC).", "r²SCAN single point with independent-particle optics, 2 runs (10 atoms, 128 k-points): 9 s (1 k-point for the optics, 35 empty bands) and 76 s (49 empty bands) on 4 vCPUs (AMD EPYC).", "Together these used 8.1 vCPU-minutes."]}}